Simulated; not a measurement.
{"formula": "Ba2CrN3", "space_group": "Cmcm", "property": "electric field gradients and quadrupole couplings", "method": {"name": "r²SCAN", "program": "dft", "known_error": "In our tests on 74 crystals, none a known magnet or with a U, 83 quadrupole couplings lay typically 10% from the measured ones, but small ones can be far off, and in four salts with nearly degenerate d orbitals Fe's Mössbauer splittings were mostly 1.6 to 3 times too large."}, "notes": ["The gradients are for atoms at rest. Vzz is the tensor's principal value of largest size. A coupling is the size of eQVzz/h, for the isotope's tabulated quadrupole moment Q (Stone, IAEA, INDC(NDS)-0833, 2021). A site's number counts its element's sites in the structure's order.", "The gradients are those of the magnetic state, whose order, uneven filling of the orbitals or slight distortion can give a site a gradient or an asymmetry that the structure's symmetry forbids. Where it makes a site's atoms differ, the largest is given. An NQR line leaves out the hyperfine field of that order, which would split it."], "caution": "Some of these results are doubtful; see the notes after them.", "values": {"sites": {"Ba": {"Vzz_1e21_V_per_m2": 11.2, "asymmetry": 0.28, "isotope": "137Ba", "quadrupole_coupling_size_MHz": 63.9, "highest_NQR_line_MHz": 32.3}, "Cr": {"Vzz_1e21_V_per_m2": -3.11, "asymmetry": 0.28, "isotope": "53Cr", "quadrupole_coupling_size_MHz": 11.3, "highest_NQR_line_MHz": 5.7}, "N1": {"Vzz_1e21_V_per_m2": -1.2, "asymmetry": 0.31, "Vzz_axis": "along a", "isotope": "14N", "quadrupole_coupling_size_MHz": 0.594, "highest_NQR_line_MHz": 0.491}, "N2": {"Vzz_1e21_V_per_m2": -2.03, "asymmetry": 0.95, "Vzz_axis": "at 23° to its shortest bond (to Cr)", "isotope": "14N", "quadrupole_coupling_size_MHz": 1.01, "highest_NQR_line_MHz": 0.993}}}, "structure": {"cell": {"a": 12.16, "b": 6.368, "c": 5.757}, "sites": [["Ba", "8g", 0.1463, 0.261, 0.25], ["Cr", "4c", 0, 0.822, 0.25], ["N", "4a", 0, 0, 0], ["N", "8g", 0.1237, 0.6878, 0.25]], "relaxed_in": "r²SCAN", "starting_structure": "a guess, made by putting other elements into another crystal's structure, and relaxing or resizing it with learned potentials"}, "ground_state": {"method": "r²SCAN", "program": "dft", "energy_above_hull_meV_per_atom": 97, "magnetic_order": "antiferromagnetic"}, "notes_on_the_results": {"notes": ["By Löwdin's projections, N1's p orbital along the axis of Vzz holds 1.42 electrons, and the two across it 1.35 each on average; N2's p orbital along the axis of Vzz holds 1.37 electrons, and the two across it 1.35 each on average. These counts move charge from anions to cations, so they compare only between sites with like neighbours, and to about 0.03 electron. In our tests an imbalance of under 0.2 electron followed the gradient poorly.", "At Ba and Cr, a coarser mesh of k-points may change the gradient by up to a quarter, or by 0.04 × 10²¹ V/m² where it is small.", "Where the asymmetry is near 1, Vzz's sign and axis say little.", "The remaining notes are on the crystal's structure and ground state.", "The crystal lies 97 meV per atom above another structure of this formula, one built by analogy with a form of Sr₂CrN₃, in space group P-1.", "DFT often gives a metal weak moments that the real one lacks, so this one's may not be real.", "Without a U, r²SCAN may turn an insulating nitride with moments into a metal: in our tests HSE06 opened a gap of over 0.3 eV in 12 of 40 such metals."]}, "run_times": {"this_property": ["r²SCAN single point with electric field gradients, 2 runs (12 atoms, spin-polarised): 47 s (840 k-points) and 88 s (420 k-points) on 16 vCPUs.", "r²SCAN single point (12 atoms, 420 k-points, spin-polarised): 82 s on 16 vCPUs (Intel Xeon).", "Together these used 58 vCPU-minutes."]}}